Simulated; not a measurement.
{"formula": "Rb5KCl6", "space_group": "C2/m", "property": "spin–orbit splittings at the band edges", "method": {"name": "r²SCAN with spin–orbit coupling", "program": "dft", "known_error": "In our tests on 11 semiconductors with no atom heavier than tellurium, r²SCAN's split-off energies were typically 5% under the measured ones (in Carrier and Wei, arXiv:cond-mat/0403409), while its gaps are usually too narrow, and its spin splittings have had only one test against measurement (Sakano et al., arXiv:1205.3005)."}, "notes": ["The bands, and so the gap, were made self-consistent with spin–orbit coupling, with no atom moved.", "The crystal has an inversion, which with time reversal keeps every level twofold, so no band's spins are split.", "The remaining notes are on the crystal's structure and ground state.", "The gap of a halide in r²SCAN+rVV10 is typically 25 to 35% too narrow, by our tests."], "caution": "Some of these results are doubtful; see the notes after them.", "structure": {"cell": {"a": 7.959, "b": 13.782, "c": 7.956, "beta": 109.49}, "sites": [["Rb", "2a", 0, 0, 0], ["Rb", "4g", 0, 0.3315, 0], ["Rb", "4h", 0, 0.1663, 0.5], ["K", "2d", 0, 0.5, 0.5], ["Cl", "4i", 0.257, 0, 0.7461], ["Cl", "8j", 0.2442, 0.3373, 0.7451]], "relaxed_in": "r²SCAN+rVV10", "starting_structure": "a calculated one from the Alexandria database"}, "values": {"r²SCAN_gap_without_the_coupling_eV": 5.68, "r²SCAN_gap_with_the_coupling_eV": 5.64, "valence_top_at": "Γ", "conduction_bottom_at": "Γ", "valence_spin_splitting_meV": 0, "valence_spin_splitting_coefficient_α_eV_Å": 0, "conduction_spin_splitting_meV": 0, "conduction_spin_splitting_coefficient_α_eV_Å": 0}, "ground_state": {"method": "r²SCAN+rVV10", "program": "dft", "energy_above_hull_meV_per_atom": 7, "magnetic_order": "none"}, "notes_on_the_results": {"notes": ["Without the coupling, the valence edge at Γ has three levels within 3.1 meV. With it, the second pair of levels there lies 2.0 meV lower than the first, and the third 132 meV lower. The closest fit to one threefold level has a split-off energy of 131 meV. That doesn't count as a value, since without the coupling another level lies only 231 meV beyond them, and may be among those pairs.", "Without the coupling, the conduction edge isn't a threefold level that lies clear of the other bands, so it gets no split-off energy."]}, "run_times": {"this_property": ["r²SCAN single point, 2 runs (12 atoms): 5 s (3×3×3 k-mesh) and 12 s (96 k-points) on 4 vCPUs (Intel Xeon).", "r²SCAN single point with band energies (12 atoms, 3×3×3 k-mesh, bands at 80 k-points): 15 s on 16 vCPUs (Intel Xeon).", "r²SCAN single point with band energies (12 atoms, 3×3×3 k-mesh, bands at 5 k-points): 7 s on 4 vCPUs (Intel Xeon).", "r²SCAN+SOC single point with band energies (12 atoms, 3×3×3 k-mesh, with a search for the band edges over many further k-points): 13 s on 16 vCPUs (Intel Xeon).", "Together these used 9.1 vCPU-minutes."]}}